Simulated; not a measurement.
{"formula": "Pd2N2F3", "space_group": "C2/m", "property": "magnetic ground state among collinear orders", "method": {"name": "r²SCAN+rVV10", "program": "dft", "known_error": "On insulators without a U in our tests, it told rightly whether a magnet has a net moment or is an antiferromagnet in 124 of 135, missed measured ordered moments by 0.4 μB on average, and gave an order to 9 of 22 that really have none. Its competing phases and elements may have used any of our builds. Put on one zero, their energies agreed within 0.13 meV per atom in nine of ten, but about one magnetic run in fifty ended in another state."}, "notes": ["The moments are spins alone, and a site's is that within a sphere whose radius is about 0.4 of its atom's shortest bond.", "A label such as F2 counts that element's sites, in the structure's order.", "Without a U, the gap in r²SCAN+rVV10 of a compound with moments on an open d shell can be several times too narrow."], "caution": "Some of these results are doubtful; see the notes after them.", "values": {"magnetic_order": "antiferromagnetic", "kind_of_order_is_decided_in_this_method": true, "net_moment_μB_per_formula_unit": 0.0, "site_moments_μB": {"Pd": [0.34, -0.34], "F2": [0.07, -0.07]}, "list_of_orders": [{"order": "the ground state's order (spins opposed in all of the Pd–Pd pairs at 3.08 Å, none at 3.14 Å, none at 4.09 Å and all at 4.97 Å)", "energy_meV_per_magnetic_atom": -4.4}, {"order": "spins opposed in half of the Pd–Pd pairs at 3.08 Å, none at 3.14 Å, none at 4.09 Å and all at 4.97 Å", "energy_meV_per_magnetic_atom": -3.9}, {"order": "spins opposed in 3/4 of the Pd–Pd pairs at 3.08 Å, half at 3.14 Å, none at 4.09 Å and all at 4.97 Å", "energy_meV_per_magnetic_atom": -3.6}, {"order": "spins opposed in none of the Pd–Pd pairs at 3.08 Å, none at 3.14 Å, none at 4.09 Å and all at 4.97 Å", "energy_meV_per_magnetic_atom": -3.1}, {"order": "parallel spins", "energy_meV_per_magnetic_atom": 0}, {"order": "spins opposed in half of the Pd–Pd pairs at 3.08 Å, none at 3.14 Å, all at 4.09 Å and none at 4.97 Å", "energy_meV_per_magnetic_atom": 51}]}, "structure": {"cell": {"a": 6.68, "b": 5.425, "c": 6.08, "beta": 106.27}, "sites": [["Pd", "4i", 0.2585, 0, 0.8833], ["N", "4i", 0.0663, 0, 0.5789], ["F", "2a", 0, 0, 0], ["F", "4i", 0.4612, 0, 0.2057]], "relaxed_in": "r²SCAN+rVV10", "starting_structure": "a calculated one from the Alexandria database"}, "ground_state": {"method": "r²SCAN+rVV10", "program": "dft", "energy_above_hull_meV_per_atom": 158}, "notes_on_the_results": {"notes": ["By their coarse meshes of k-points, the list's energies can be several meV off.", "The crystal's relaxation began in space group P-1 with 7 atoms in the primitive cell, and ended within 0.03 Å of the higher symmetry of space group C2/m.", "The crystal's strongest bonds, judged by their lengths, formed layers before its relaxation, and now form a three-dimensional network.", "Spins are opposed in all of the Pd–Pd pairs at 3.08 Å and in none at 3.14 Å. The pairs that F bridges at over 140° are Pd–F–Pd at 4.08 Å (180°), all parallel.", "This is the lowest state found from 20 collinear starts. The list's distances and energies, per Pd, are from rougher runs with fewer k-points, on the structure relaxed from parallel spins. With the two compared states relaxed and with the full k-points, this state lies 4.4 meV per Pd below parallel spins. The list leaves out further states, from −2.8 up. In the list, the states at 0 and +51 are metals."]}}